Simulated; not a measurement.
{"formula": "TlBiTe2", "space_group": "R-3m", "property": "formation and cohesive energy", "units": {"formation energy": "eV per atom", "cohesive energy": "eV per atom"}, "notes": ["The measured volume is a single paper's, mostly at room temperature, and other papers' can differ from it by 1 or 2%.", "These energies are for 0 K, without zero-point motion, and without spin–orbit coupling unless their method names it.", "The starting structure is a calculated one from the Materials Project, with 4 atoms in the primitive cell.", "A method without structure_from relaxed the crystal itself. Its time sums all of its runs on this crystal, with any search of magnetic orders. A method with structure_from starts from that ground state, whose runs its time leaves out, and so does one with relaxed_again_from, which then relaxes the crystal by its own method. Runs on elements and free atoms, which many crystals share, are mostly left out too. Machines differ, so like runs' times can differ severalfold. K-points are counted before symmetry."], "calculated": {"the local density approximation": [{"method": "LDA", "program": "our DFT code", "notes": ["Its PAW files were made for PBE, and in tests two programs' LDA formation energies typically differed by 0.01 eV per atom, and by 0.02 in oxides."], "values": {"formation energy": -0.26}, "volume_above_measured_percent": -4.7, "vCPU_hours": 0.077, "longest_run": "Our DFT code, LDA relaxation (4 atoms, 196 k-points, 6 steps): 14 s on 4 vCPUs (AMD EPYC)"}], "GGAs": [{"method": "AM05", "program": "VASP 6.6.1", "values": {"formation energy": -0.282}, "volume_above_measured_percent": 0.6}, {"method": "BLYP", "program": "our DFT code", "values": {"formation energy": -0.33}, "volume_above_measured_percent": 16.2, "vCPU_hours": 0.078, "longest_run": "Our DFT code, BLYP relaxation (4 atoms, 196 k-points, 6 steps): 19 s on 4 vCPUs (AMD EPYC)"}, {"method": "PBE", "program": "VASP 6.6.1", "values": {"formation energy": -0.31}, "volume_above_measured_percent": 6.2}, {"method": "PBE", "program": "our DFT code", "values": {"formation energy": -0.313}, "volume_above_measured_percent": 6.2, "vCPU_hours": 0.084, "longest_run": "Our DFT code, PBE relaxation (4 atoms, 196 k-points, 6 steps): 17 s on 4 vCPUs (AMD EPYC)"}, {"method": "PBEsol", "program": "our DFT code", "values": {"formation energy": -0.275}, "volume_above_measured_percent": -1.3, "vCPU_hours": 0.076, "longest_run": "Our DFT code, PBEsol relaxation (4 atoms, 196 k-points, 6 steps): 15 s on 4 vCPUs (AMD EPYC)"}, {"method": "PBEsol", "program": "VASP 6.6.1", "values": {"formation energy": -0.271}, "volume_above_measured_percent": -1.2}, {"method": "revPBE", "program": "our DFT code", "values": {"formation energy": -0.331}, "volume_above_measured_percent": 10.5, "vCPU_hours": 0.062, "longest_run": "Our DFT code, revPBE relaxation (4 atoms, 196 k-points, 6 steps): 15 s on 4 vCPUs (AMD EPYC)"}, {"method": "RPBE", "program": "our DFT code", "values": {"formation energy": -0.325}, "volume_above_measured_percent": 12.2, "vCPU_hours": 0.071, "longest_run": "Our DFT code, RPBE relaxation (4 atoms, 196 k-points, 6 steps): 15 s on 4 vCPUs (AMD EPYC)"}], "GGAs with dispersion forces": [{"method": "BEEF-vdW", "program": "VASP 6.6.1", "values": {"formation energy": -0.323}, "volume_above_measured_percent": 10.4}, {"method": "optB86b-vdW", "program": "VASP 6.6.1", "values": {"formation energy": -0.288}, "volume_above_measured_percent": 2.2}, {"method": "optB88-vdW", "program": "VASP 6.6.1", "values": {"formation energy": -0.305}, "volume_above_measured_percent": 4.8}, {"method": "PBE+D3", "program": "our DFT code", "values": {"formation energy": -0.289}, "volume_above_measured_percent": 0.2, "vCPU_hours": 0.08, "longest_run": "Our DFT code, PBE+D3 relaxation (4 atoms, 196 k-points, 6 steps): 15 s on 4 vCPUs (AMD EPYC)"}, {"method": "rev-vdW-DF2", "program": "VASP 6.6.1", "values": {"formation energy": -0.29}, "volume_above_measured_percent": 2.9}, {"method": "revPBE+D3", "program": "our DFT code", "values": {"formation energy": -0.282}, "volume_above_measured_percent": -1.3, "vCPU_hours": 0.091, "longest_run": "Our DFT code, revPBE+D3 relaxation (4 atoms, 196 k-points, 6 steps): 17 s on 4 vCPUs (AMD EPYC)"}, {"method": "rVV10", "program": "VASP 6.6.1", "values": {"formation energy": -0.292}, "volume_above_measured_percent": 7.0}, {"method": "vdW-DF-cx", "program": "VASP 6.6.1", "values": {"formation energy": -0.275}, "volume_above_measured_percent": -0.1}, {"method": "vdW-DF2", "program": "VASP 6.6.1", "values": {"formation energy": -0.329}, "volume_above_measured_percent": 18.0}, {"method": "vdW-DF3-opt2", "program": "VASP 6.6.1", "values": {"formation energy": -0.285}, "volume_above_measured_percent": 2.1}], "meta-GGAs": [{"method": "LAK", "program": "VASP 6.6.1", "values": {"formation energy": -0.314}, "volume_above_measured_percent": 13.9}, {"method": "MS2", "program": "VASP 6.6.1", "values": {"formation energy": -0.27}, "volume_above_measured_percent": -0.7}, {"method": "OFR2", "program": "VASP 6.6.1", "notes": ["In our tests this functional took one or more elements, which it isn't run on, to energies that seem too low by over 0.1 eV per atom. A compound could do the same."], "values": {"formation energy": -0.326}, "volume_above_measured_percent": 0.0}, {"method": "revTPSS", "program": "VASP 6.6.1", "notes": ["In our tests this functional took one or more elements, which it isn't run on, to energies that seem too low by over 0.1 eV per atom. A compound could do the same."], "values": {"formation energy": -0.29}, "volume_above_measured_percent": 2.1}, {"method": "r²SCAN", "program": "our DFT code", "values": {"formation energy": -0.357, "cohesive energy": 2.58}, "volume_above_measured_percent": 4.3, "vCPU_hours": 0.087, "longest_run": "Our DFT code, r²SCAN relaxation (4 atoms, 196 k-points, 6 steps): 19 s on 4 vCPUs (AMD EPYC)"}, {"method": "r²SCAN", "program": "VASP 6.6.1", "values": {"formation energy": -0.359, "cohesive energy": 2.58}, "volume_above_measured_percent": 4.4}, {"method": "r²SCAN", "program": "ABINIT 10.8.3", "values": {"formation energy": -0.364}, "volume_above_measured_percent": 4.3}, {"method": "r²SCAN+D3", "program": "our DFT code", "values": {"formation energy": -0.35}, "volume_above_measured_percent": 1.7, "vCPU_hours": 0.076, "longest_run": "Our DFT code, r²SCAN+D3 relaxation (4 atoms, 196 k-points, 6 steps): 19 s on 4 vCPUs (AMD EPYC)"}, {"method": "r²SCAN+D4", "program": "our DFT code", "values": {"formation energy": -0.355}, "volume_above_measured_percent": 5.2, "vCPU_hours": 0.092, "longest_run": "Our DFT code, r²SCAN+D4 relaxation (4 atoms, 196 k-points, 11 steps): 28 s on 4 vCPUs (AMD EPYC)"}, {"method": "r²SCAN+rVV10", "program": "our DFT code", "values": {"formation energy": -0.345, "cohesive energy": 2.82}, "volume_above_measured_percent": 1.5, "vCPU_hours": 0.072, "longest_run": "Our DFT code, r²SCAN+rVV10 single point with band energies (4 atoms, 196 k-points, bands at 11 k-points): 15 s on 4 vCPUs (AMD EPYC 7R43)"}, {"method": "r²SCAN-L", "program": "VASP 6.6.1", "notes": ["In our tests this functional took one or more elements, which it isn't run on, to energies that seem too low by over 0.1 eV per atom. A compound could do the same."], "values": {"formation energy": -0.366}, "volume_above_measured_percent": 5.4}, {"method": "SCAN", "program": "VASP 6.6.1", "values": {"formation energy": -0.253}, "volume_above_measured_percent": 2.1}, {"method": "r²SCAN+rVV10, corrected for spin–orbit coupling", "program": "our DFT code", "structure_from": "r²SCAN+rVV10", "spin_orbit_shift_from": {"formation energy": "r²SCAN+rVV10+SOC in our DFT code"}, "values": {"formation energy": -0.262}, "vCPU_hours": 0.033, "longest_run": "Our DFT code, r²SCAN+rVV10+SOC single point with band energies (4 atoms, 108 k-points, with a search for the band edges over many further k-points): 19 s on 4 vCPUs (Intel Xeon 6975P-C)"}, {"method": "r²SCAN, corrected for spin–orbit coupling", "program": "our DFT code", "structure_from": "r²SCAN", "spin_orbit_shift_from": {"formation energy": "r²SCAN+SOC in our DFT code"}, "values": {"formation energy": -0.268}, "vCPU_hours": 0.0089, "longest_run": "Our DFT code, r²SCAN+SOC single point with band energies (4 atoms, 108 k-points, bands at 8 k-points): 8 s on 4 vCPUs (AMD EPYC)"}], "hybrid functionals": [{"method": "B3LYP", "program": "our DFT code", "values": {"formation energy": -0.343}, "volume_above_measured_percent": 12.4, "vCPU_hours": 0.46, "longest_run": "Our DFT code, B3LYP relaxation (4 atoms, 64 k-points, 5 steps): 38 s on 16 vCPUs (AMD EPYC)"}, {"method": "HSE06", "program": "our DFT code", "values": {"formation energy": -0.342}, "volume_above_measured_percent": 3.9, "vCPU_hours": 0.26, "longest_run": "Our DFT code, r²SCAN relaxation (4 atoms, 196 k-points, 6 steps): 19 s on 4 vCPUs (AMD EPYC)"}, {"method": "HSE06", "program": "VASP 6.6.1", "values": {"formation energy": -0.343}, "volume_above_measured_percent": 3.2}, {"method": "HSE06+D3", "program": "our DFT code", "values": {"formation energy": -0.314}, "volume_above_measured_percent": -3.8, "vCPU_hours": 0.22, "longest_run": "Our DFT code, HSE06 single point with band energies (4 atoms, 108 k-points, bands at 3 k-points): 18 s on 16 vCPUs (Intel Xeon)"}, {"method": "HSEsol", "program": "our DFT code", "values": {"formation energy": -0.317}, "volume_above_measured_percent": -0.9, "vCPU_hours": 0.55, "longest_run": "Our DFT code, HSEsol relaxation (4 atoms, 64 k-points, 6 steps): 63 s on 16 vCPUs (AMD EPYC)"}, {"method": "PBE0", "program": "our DFT code", "values": {"formation energy": -0.348}, "volume_above_measured_percent": 4.0, "vCPU_hours": 0.55, "longest_run": "Our DFT code, PBE0 relaxation (4 atoms, 64 k-points, 5 steps): 81 s on 16 vCPUs (AMD EPYC)"}, {"method": "r²SCAN0", "program": "our DFT code", "values": {"formation energy": -0.367}, "volume_above_measured_percent": 3.5, "vCPU_hours": 0.38, "longest_run": "Our DFT code, r²SCAN0 single point with band energies (4 atoms, 108 k-points, bands at 2 k-points): 41 s on 16 vCPUs (AMD EPYC)"}, {"method": "r²SCANh", "program": "our DFT code", "values": {"formation energy": -0.363}, "volume_above_measured_percent": 4.0, "vCPU_hours": 0.37, "longest_run": "Our DFT code, r²SCANh relaxation (4 atoms, 64 k-points, 4 steps): 35 s on 16 vCPUs (AMD EPYC)"}, {"method": "HSE06, corrected for spin–orbit coupling", "program": "our DFT code", "structure_from": "HSE06", "spin_orbit_shift_from": {"formation energy": "r²SCAN+SOC in our DFT code"}, "values": {"formation energy": -0.251}, "vCPU_hours": 0.39, "longest_run": "Our DFT code, HSE06+SOC single point with band energies (4 atoms, 108 k-points, bands at 1 k-point): 85 s on 16 vCPUs (AMD EPYC)"}]}}